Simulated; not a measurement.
{"material": "amorphous Zr₁O₁.₄₅N₀.₃₆ on 4H-SiC", "family": "amorphous insulators on GaN and silicon carbide", "design": {"channel": "4H-SiC", "host": "Zr", "guest": null, "share": 0.5, "nitrogen": 0.2}, "what": "band alignment of amorphous Zr₁O₁.₄₅N₀.₃₆ on 4H-SiC(0001)", "method": "The line-up is the mean of 10 stacks in r²SCAN, and the insulator's edges are the median of 6 vibrating cells in dielectric-dependent PBE0. All were quenched with the learned potential PET-MAD. The channel's edges are HSE06's, with spin–orbit coupling. The code is our DFT code, but for the channel's lattice and spin–orbit shift and the permittivity, which are VASP's. The interfaces are abrupt, with no interlayer. A stack has a gap if r²SCAN gives it over 0.3 eV at its one k-point. The others are averaged in, and the barriers are unsound if they are the majority. The optical permittivity is from r²SCAN in VASP.", "check_against_measurements": {"summary": "Barriers for holes were compared with 18 photoemission values from three groups, mostly of simple oxides on GaN. A change of insulator within one group's values was 0.63 eV off, against 1.03 eV for predicting no change, but among the metal oxides alone it was hardly better than predicting no change. Barriers for electrons failed the same check (1.6 eV off, no better than no change), and oxynitrides, the interface's own dipole and the other properties are unchecked.", "properties": {"barrier for holes": {"bar": "missed, with an error in a change of 0.63 eV, where 0.5 was allowed and predicting no change gives 1.03", "least_change_taken_as_resolved": "0.65 eV"}}, "failed": {"barrier for electrons": "an error in a change of 1.63 eV, against a bar of 0.50 and 1.60 for predicting no change"}}, "known_limit": "Against 12 measured cases on GaN and SiC, ten of this method's conduction edges were within about 0.8 eV, as often high as low. MgO's was about 3 eV too low, and that of an oxide of Al and Ti 1.5 eV too high. So a change in the barrier for electrons between insulators was no better than predicting none.", "caveats": ["By our own rule, a cell is partly crystallised if its cations' strongest Bragg peak is over half a perfect crystal's. Glassy ones have 0.15 to 0.4 of it, and some lie between.", "The hybrid's gaps of these glasses can miss those of real films by about 2 eV either way. Silica's is 9.9 eV against a measured 8.9 (Afanas'ev and Stesmans, 2000), and MgO's barriers on GaN are 2.3 eV for holes and 0.1 for electrons, against a measured 1.2 and 2.8 (Supardan and colleagues, 2019)."], "percent_of_stacks_with_a_gap": 100.0, "channel_gap_ev": 3.137, "values": {"electron_barrier_ev": -0.127, "hole_barrier_ev": 1.128, "insulator_gap_ev": 4.138, "density_g_cm3": 5.311, "optical_permittivity": 5.245}, "standard_errors_of_sampling": {"electron_barrier_ev": 0.07, "hole_barrier_ev": 0.1, "insulator_gap_ev": 0.075, "density_g_cm3": 0.037, "optical_permittivity": 0.016}, "partly_crystallised_but_counted_with_the_rest": {"stacks": "2 of 10", "cells_of_the_glass": "0 of 6"}, "definitions": "The barrier for holes is the channel's valence edge less the insulator's, and that for electrons is the insulator's conduction edge less the channel's. By our own rule, the glass's valence edge passes over one filled level for every 20 anions, which in oxides usually puts it 0.2 to 0.7 eV under the highest, and with nitrogen can put it further. Its conduction edge passes over up to as many empty levels that are spread over fewer than ten atoms.", "run_times": ["r²SCAN and HSE06 on the channel's crystal in our DFT code (8 atoms): 8 s on 16 vCPUs (Intel Xeon).", "melt, quench and vibrations of the glass with PET-MAD, 6 runs (101 atoms): 2,112 to 2,162 s each on 4 vCPUs (AMD EPYC).", "r²SCAN relaxation of the glass in our DFT code, 6 runs (101 atoms): 88 to 740 s each on 16 vCPUs (AMD EPYC).", "levels of the glass in our DFT code, once with HSE06 and twice with dielectric-dependent PBE0, 6 runs (101 atoms): 194 to 850 s each on 16 vCPUs (AMD EPYC, Intel Xeon).", "melt and quench of the insulator on the channel with PET-MAD, 10 runs (275 atoms): 688 to 2,676 s each on 16 vCPUs (AMD EPYC, Intel Xeon).", "r²SCAN relaxation of the stack in our DFT code, 10 runs (371 atoms): 179 to 554 s each on 16 vCPUs (AMD EPYC, Intel Xeon)."]}